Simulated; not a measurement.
{"formula": "PrCoSb2", "space_group": "P4/nmm", "property": "orbital make-up of the electronic states", "method": {"name": "r²SCAN, with Löwdin's projections of the states", "program": "our DFT code", "known_error": "In our tests on 61 crystals, our DFT code and VASP agreed within 0.05 eV on a centre and 1 point on a share nine times in ten, but another choice of orbitals often changes a share by 10 to 60% of itself, and typically moves a centre by 0.1 eV, or by 0.3 for an early metal's d and 0.7 for a metal's p."}, "notes": ["Our DFT code projects the states on free atoms' orbitals, made orthogonal by Löwdin's method, and our own script averages over energy, so counts and shares are approximate.", "A shell's centre is the mean energy of the middle 80% of its filled states, over all its element's atoms, and its marks are the means around their 10% and 90% points. Its count includes its share of the bonds, so a formally empty shell has one too.", "Energies are from the Fermi level, and states are counted down to −12 eV, or −17 for Pr 5d, Sb 5s and Sb 5p. A shell may have gaps between its marks, so its centre is a mean and needn't be a level. Weight in a distant band can pull a mark far out, and the centre too.", "Densities of states are of both spins, and are converged to about 5%, except beside narrow peaks and in dips. Those at the Fermi level are averaged over about 0.1 eV, so beside a steep edge they take in its tail.", "The rest of the states lies in shells that aren't named, such as most elements' outer s, or in no orbital, as between the atoms. Most metals' empty p shells aren't projected on, so their neighbours' counts and shares take in part of that weight.", "The d shell of Pr is wide enough to take in part of the neighbours' states, so its weight in the filled states and at the Fermi level can be too high.", "These states are calculated without spin–orbit coupling, which would split Sb 5p.", "The remaining notes are on the crystal's structure and ground state.", "Pr is calculated as trivalent, with its 4f electrons held in the core, so their moment and levels are left out. Its PAW file is pslibrary's, regenerated with an added f projector that was set by agreement with VASP.", "r²SCAN puts the magnetic metals Cr, Fe and Co too low in energy beside many of their compounds, so one that has been made can seem unstable, most of all where that element is among its competing phases.", "The ground state's values with spin–orbit coupling are our DFT code's without it, plus the changes that VASP finds in r²SCAN, since our DFT code can't add it with our PAW files that hold 4f electrons in the core.", "r²SCAN can give a metal moments that are too large, or that the real one lacks, and can choose the wrong order."], "caution": "The crystal's structure or ground state is in some doubt; see the notes after the results.", "values": {"filled_shells": {"Pr 5d": {"electrons_per_atom": 2.3, "centre_eV": -2.57, "lower_mark_eV": null, "upper_mark_eV": -0.5}, "Co 3d": {"electrons_per_atom": 7.9, "centre_eV": -1.98, "lower_mark_eV": -3.6, "upper_mark_eV": -0.6}, "Sb 5s": {"electrons_per_atom": 1.6, "centre_eV": -9.67, "lower_mark_eV": -11.1, "upper_mark_eV": -5.4}, "Sb 5p": {"electrons_per_atom": 3.5, "centre_eV": -3.15, "lower_mark_eV": -5.5, "upper_mark_eV": -1.1}}, "states_at_the_fermi_level_per_eV_per_atom": 0.39, "mean_states_per_eV_per_atom_in_ranges_from_the_fermi_level": {"−1.5 to 0 eV": 0.85, "−0.3 to 0 eV": 0.52, "0 to 0.3 eV": 0.33, "0 to 1.5 eV": 0.46}, "shares_at_the_fermi_level_percent": {"Co 3d": 37, "Sb 5p": 32, "Pr 5d": 21, "Sb 5s": 4, "the rest": 6}, "states_at_the_fermi_level_per_eV_per_atom_of_its_element": {"Pr 5d": 0.33, "Co 3d": 0.58, "Sb 5s": 0.028, "Sb 5p": 0.25}}, "structure": {"origin_choice": 2, "cell": {"a": 4.399, "c": 9.953}, "sites": [["Pr", "2c", 0.25, 0.25, 0.2403], ["Co", "2a", 0.75, 0.25, 0], ["Sb", "2b", 0.75, 0.25, 0.5], ["Sb", "2c", 0.25, 0.25, 0.8695]], "relaxed_in": "r²SCAN", "starting_structure": "a calculated one from the Materials Project"}, "ground_state": {"method": "r²SCAN", "program": "our DFT code", "energy_above_hull_meV_per_atom": 88, "magnetic_order_without_4f_moments": "antiferromagnetic"}, "notes_on_the_results": {"notes": ["Part of Pr 5d lies far down, among the s bands, which pull its lower mark down to −7.8 eV, so that isn't given as a value.", "Within 1.5 eV of the Fermi level the density of states, per eV and atom and averaged over about 0.1 eV, is highest (1.15) at −0.95 eV. Within 1.5 eV of the Fermi level it is lowest (0.28) at the upper end of that range.", "The remaining notes are on the crystal's structure and ground state.", "In its magnetic order, a distortion strains the crystal by up to 0.2% and shifts atoms by up to 0.04 Å, which is averaged out in the structure that is given."]}, "run_times": {"this_property": ["Our DFT code, r²SCAN single point with density of states (32 atoms, 72 k-points, 462-point k-mesh for the density of states, spin-polarised): 4.9 min on 16 vCPUs (AMD EPYC)."]}}